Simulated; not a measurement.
{"formula": "Li4MnPdO6", "space_group": "C2", "property": "magnetocrystalline anisotropy and orbital moments", "method": {"name": "r²SCAN with spin–orbit coupling, in the projected form, by second variation", "program": "dft", "known_error": "On insulators with first-row d³ or high-spin d⁵ ions in our tests, it missed the measured anisotropy by up to 0.35 meV per magnetic atom. On eight of those in the DFT code, second variation missed by up to 0.13 meV, which was half of that crystal's measured value, and gave the wrong sign for one with a tiny anisotropy. r²SCAN has no unique form for spins that can tilt. On 60 random magnets with small cells, in the DFT code but with older PAW data and coarser k-meshes, the spin–orbit part in its multicollinear form, which we trust less, differed from the projected form's by a median of 21%, and had the other sign for 6. In the projected form, second variation came within 10% of self-consistent runs for 56 of the 58 of those that had both."}, "notes": ["These values belong to the calculated collinear order, which may well not be the real one, and another order would have others.", "The anisotropy is for 0 K, and includes the dipolar energy. We haven't tested the orbital moments against measurements.", "The remaining notes are on the crystal's structure and ground state.", "In our tests on oxides, the gap in r²SCAN with a U missed measured ones by 0.5 eV on average, and was about as often too wide as too narrow.", "r²SCAN+U can choose the wrong magnetic order, or give one to a crystal that really has none."], "caution": "Some of these results are doubtful; see the notes after them.", "values": {"anisotropy_constant_MJ_per_m3": 0.039, "anisotropy_energy_meV_per_magnetic_atom": 0.025, "easy_axis": "[0.38 0 1]", "hard_axis": "[1 0 −0.05]", "direction_is_clear_of_the_known_error": false, "spin_magnetisation_T": 0.34, "orbital_moments_μB": {"spins along [0.38 0 1]": {"Mn": -0.013}, "spins along b": {"Mn": -0.013}}}, "structure": {"cell": {"a": 5.013, "b": 8.674, "c": 5.043, "beta": 109.51}, "sites": [["Li", "2a", 0, 0, 0], ["Li", "2a", 0, 0.3245, 0], ["Li", "2a", 0, 0.6616, 0], ["Li", "2b", 0, 0.1622, 0.5], ["Mn", "2b", 0, 0.4953, 0.5], ["Pd", "2b", 0, 0.8289, 0.5], ["O", "4c", 0.2257, 0.6552, 0.7318], ["O", "4c", 0.2373, 0.4899, 0.2724], ["O", "4c", 0.2422, 0.3417, 0.7297]], "relaxed_in": "r²SCAN+U (U = 1.7 eV on Mn)", "starting_structure": "a calculated one from the Open Quantum Materials Database"}, "ground_state": {"method": "r²SCAN+U", "program": "dft", "energy_above_hull_meV_per_atom": 5, "magnetic_order": "ferromagnetic", "kind_of_order_is_decided_in_this_method": false}, "notes_on_the_results": {"notes": ["Spin–orbit coupling is added to the collinear state by second variation. In r²SCAN the spin moments within atomic spheres are Mn 2.52 μB. This calculation leaves out the U, so its moments and gap differ from the ground state's. Without spin–orbit coupling, and on a rough k-mesh, the gap is about 2.2 eV.", "The easiest direction comes out as [0.38 0 1]. Spins along b cost 0.0250 meV per magnetic atom more, and along [1 0 −0.05], the hardest, 0.0407. The barrier between the first two is K = 0.0388 MJ/m³, to within about 0.0092 from the k-points and their smearing. K is less than semilocal functionals usually miss by in an insulator, so which direction is easier isn't settled.", "In meV per magnetic atom, the energy along b less that along [0.38 0 1] is made of +0.0274 from spin–orbit coupling in second variation and −0.0023 from the dipolar fields between the atoms (without a sample's shape). Half the change in each element's spin–orbit energy is Li +0.0000, Mn +0.0127, Pd +0.0107, O +0.0029. That splits what two elements cause together equally between them, and would add up to the first part if second order were exact.", "Orbital moments are means over a site's atoms, projected on orthogonalised (Löwdin) atomic orbitals, in second variation, and positive where parallel to the atom's spin.", "The anisotropy field 2|K|/M would be 0.289 T and the hardness 0.65, but no field, magnetic hardness or energy product is given as a value, since K's sign isn't settled.", "The dipolar part is summed over the spin density of the run without spin–orbit coupling. It leaves out each atom's field on itself, taking an atom to be all the points that lie nearest to it. With touching spheres as the atoms, it would be −0.0019 meV per magnetic atom, in place of −0.0023.", "In its projected form, r²SCAN sees the spin density only along the direction that is being tested, so a tilt of the spins away from that direction has no exchange field.", "The finest k-mesh has 800 points, with a smearing of 0.05 eV. The directions are compared by their free energies at that smearing. The PAW data and the cutoff, of 594 eV, are the defaults of the DFT code.", "The remaining notes are on the crystal's structure and ground state.", "The magnetic order is undecided, since the lowest states are too close to rank with confidence.", "The gap depends on the order: in r²SCAN+U and on the same k-points, another state, with opposed spins and no net moment, has a gap that is 0.11 eV wider."]}, "run_times": {"this_property": ["r²SCAN single point (12 atoms, 100 k-points, spin-polarised): 29 s on 4 vCPUs (Intel Xeon).", "NumPy and SciPy, dipolar sum over the spin density: 10 s on 4 vCPUs (Intel Xeon).", "r²SCAN single point with force-theorem magnetic anisotropy, continued from the converged state (12 atoms, 100 k-points, 800-point k-mesh for the non-self-consistent bands, spin-polarised): 3.7 min on 4 vCPUs (Intel Xeon).", "Together these used 17 vCPU-minutes."]}}